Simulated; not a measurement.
{"formula": "TaNbRhCu", "space_group": "Pmmm", "property": "orbital make-up of the electronic states", "method": {"name": "r²SCAN, with Löwdin's projections of the states", "program": "our DFT code", "known_error": "In our tests on 61 crystals, our DFT code and VASP agreed within 0.05 eV on a centre and 1 point on a share nine times in ten, but another choice of orbitals often changes a share by 10 to 60% of itself, and typically moves a centre by 0.1 eV, or by 0.3 for an early metal's d and 0.7 for a metal's p."}, "notes": ["Our DFT code projects the states on free atoms' orbitals, made orthogonal by Löwdin's method, and our own script averages over energy, so counts and shares are approximate.", "A shell's centre is the mean energy of the middle 80% of its filled states, over all its element's atoms, and its marks are the means around their 10% and 90% points. Its count includes its share of the bonds, so a formally empty shell has one too.", "Energies are from the Fermi level, and states are counted down to −12 eV, or −17 for Ta 5d and Nb 4d. A shell may have gaps between its marks, so its centre is a mean and needn't be a level. Weight in a distant band can pull a mark far out, and the centre too.", "Densities of states are of both spins, and are converged to about 5%, except beside narrow peaks and in dips. Those at the Fermi level are averaged over about 0.1 eV, so beside a steep edge they take in its tail.", "The rest of the states lies in shells that aren't named, such as most elements' outer s, or in no orbital, as between the atoms. Most metals' empty p shells aren't projected on, so their neighbours' counts and shares take in part of that weight.", "These states are calculated without spin–orbit coupling, which would split Ta 5d."], "values": {"filled_shells": {"Ta 5d": {"electrons_per_atom": 4.0, "centre_eV": -2.48, "lower_mark_eV": -4.9, "upper_mark_eV": -0.5}, "Nb 4d": {"electrons_per_atom": 4.4, "centre_eV": -2.42, "lower_mark_eV": -5.0, "upper_mark_eV": -0.4}, "Rh 4d": {"electrons_per_atom": 8.2, "centre_eV": -3.16, "lower_mark_eV": -4.8, "upper_mark_eV": -1.3}, "Cu 3d": {"electrons_per_atom": 9.6, "centre_eV": -3.45, "lower_mark_eV": -4.5, "upper_mark_eV": -2.2}}, "states_at_the_fermi_level_per_eV_per_atom": 0.72, "mean_states_per_eV_per_atom_in_ranges_from_the_fermi_level": {"−1.5 to 0 eV": 0.86, "−0.3 to 0 eV": 0.75, "0 to 0.3 eV": 0.65, "0 to 1.5 eV": 0.72}, "shares_at_the_fermi_level_percent": {"Nb 4d": 36, "Ta 5d": 28, "Rh 4d": 18, "Cu 3d": 6, "the rest": 12}, "states_at_the_fermi_level_per_eV_per_atom_of_its_element": {"Ta 5d": 0.82, "Nb 4d": 1.04, "Rh 4d": 0.52, "Cu 3d": 0.17}}, "structure": {"cell": {"a": 3.882, "b": 3.954, "c": 3.948}, "sites": [["Ta", "1a", 0, 0, 0], ["Nb", "1d", 0.5, 0, 0.5], ["Rh", "1f", 0.5, 0.5, 0], ["Cu", "1g", 0, 0.5, 0.5]], "relaxed_in": "r²SCAN", "starting_structure": "a calculated one from the Alexandria database"}, "ground_state": {"method": "r²SCAN", "program": "our DFT code", "energy_above_hull_meV_per_atom": 100, "magnetic_order": "none"}, "notes_on_the_results": {"notes": ["Within 1.5 eV of the Fermi level the density of states, per eV and atom and averaged over about 0.1 eV, is highest (1.08) at −1.40 eV. Within 1.5 eV of the Fermi level it is lowest (0.56) at +0.35 eV."]}, "run_times": {"this_property": ["Our DFT code, r²SCAN single point with density of states (4 atoms, 9×9×9 k-mesh, 17×17×17 k-mesh for the density of states): 58 s on 4 vCPUs (Intel Xeon)."]}}